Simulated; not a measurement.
{"what": "Modifying a surface, as before an etch: H replaced by Br, on diamond(100)-(2×1), with one H on each dimer atom", "coverage": "16 exchanges in the cell, which is 15.8 per nm², or 1 for each (1×1) cell of the unreconstructed face", "series": "The coverage changes, through 1, 4, 8, 12 and 16 in the cell.", "method": "Plane-wave PAW DFT in our DFT code, with a smooth cutoff centred on 570 eV, a Γ-centred 3×3 mesh, a dipole correction, and Gaussian smearing of 0.02 eV, extrapolated to zero. Slabs and gases were relaxed in r²SCAN+rVV10. RPBE, rev-vdW-DF2 and HSE06 are single points on the r²SCAN+rVV10 structures and lattice, and of those only rev-vdW-DF2 has dispersion. The cell keeps the untreated lattice, so a modified layer can be strained. Energies have no zero-point, thermal or spin–orbit terms, and none is a barrier. Each slab's energy had a search for lower electronic states, spin-polarised ones included (a lighter one in HSE06). Each gas is the lowest of a few shapes, in each functional's own lowest spin, which needn't be the measured ground state.", "starting_surface": "C₁₂₈H₃₂, over 101.2 Å². The slab was cut from the bulk crystal, with 8 atomic layers and a back of H-ended dimers. The lowest 3 layers and their H are held.", "search": "Basin hopping with short anneals, on the learned potentials PET-MAD-XS and PET-MAD-S (1.6), which have no spin, tried 23,898 structures, with the added atoms on the surface, in its bonds and beneath it. From the lowest, 200 more were tried on another learned potential. The lowest structures at a lower coverage (repeated at other sites), at a neighbouring coverage (after a further search) and with other added elements were also tried here, first on a learned potential. The surface's own atoms could move, but none was added or lost beyond the exchange, which fixes only the net composition. A structure didn't count if a molecule had come off (but for a hydride that hydrogen bonds hold), if two like added atoms had bonded, if one lay among the held atoms, or if it stood over 6 Å above the starting top. DFT calculated 19 of them and relaxed 6, with PET-MAD-S choosing the optimiser's steps. The lowest in this cell needn't be the real surface's form, nor one that it can reach.", "known_errors": "This kind's check against measurements passed for structures, and missed for energies and levels. In r²SCAN+rVV10, 25 bond lengths of adatoms on metals, Si and Ge were off by a mean 1.3% (0.03 Å), and the commonest site was right in all 30 layers, though for I on Ni(100) the lowest structure was a rebuilt one, and not the measured overlayer. It overbound H, O, Cl and I on metals by a mean 12% of the bond to the free atom (0.41 eV in 14 cases, against a mark of 8%), and by 28% in the four with a halogen. On those 14, rev-vdW-DF2 erred by 12% and RPBE by 5%. They take the lowest calculated coverage, which can be below the measured one. In r²SCAN+rVV10, eight changes of a work function, ionisation energy or electron affinity were off by a mean 38% (0.51 eV, against a mark of 25%), and 11 of 12 measured signs were right. The largest error was 87% (2.6 eV), for O on diamond, where the search found a rebuilt layer that the real surface needn't have. No binding energy was checked on a semiconductor. Against nine measured enthalpies of reactions among main-group gases, the bare electronic energies were off by a mean 2% (0.16 eV) in r²SCAN+rVV10, 8% in RPBE, 5% in rev-vdW-DF2 and 2% in HSE06. Against four of tungsten's fluorides, which also lack spin–orbit coupling, r²SCAN+rVV10 overbound by a mean 7% (0.9 eV). Removal energies haven't been checked against measurements, and aren't etch rates. They can jump by several eV between coverages, with how well the hole heals. Of about 1,600 whose remaining atoms another calculation also reached, a fifth were over 10% lower with the rest in its lowest known form. RPBE's removal energies can be far below the others'. In one test each on Si, TiN and HfO₂, relaxing the slabs in RPBE at its own volume raised them by 1, 5 and 19% (up to 0.65 eV), which closed under a fifth of that difference. A second search, twice as hard and from another seed, ended over 0.05 eV a cell above or below the first in 3 of 78 plain overlayers, and in 33 of 76 rebuilt layers. Those 33 differed by a median 3% of the mean reaction energy (0.04 eV), and four by over 10%. On the same structures and one k-point, VASP differed from our DFT code by a mean 0.7% in both 173 reaction energies (0.01 eV) and 100 removal energies (0.03 eV). Lower structures can still have been missed. A rebuilt layer's shift of levels depends on the structure that its search ended in, which all the methods share. In 76 such layers a second search moved it by a mean 22% (0.24 eV) in r²SCAN+rVV10, and by up to 2 eV, with a change of sign. It moved 78 plain overlayers' shifts by a mean 4%, and seven of those by 0.05 to 0.5 eV.", "lowest_structure_in_r²SCAN+rVV10": "Back bonds broken in the cell, besides those of the atoms that were exchanged: 20. Added atoms that lie beneath a neighbour: 0. Atoms other than H, N, O, S and halogens that lie over 1.2 Å from the starting places that they best match: 16 C (up to 3.9 Å; 16 lifted by over 1.5 Å, and at most 3.3). With so many moved, another matching of the atoms could give far fewer broken and new bonds. New bonds among the surface's own atoms: 8 C–C.", "reaction_energies_eV (negative is downhill)": [{"reaction": "H(surface) + HBr(g) → Br(surface) + H₂(g)", "mean_from_the_starting_surface": {"r²SCAN+rVV10": 2.11, "RPBE": 2.39, "rev-vdW-DF2": 2.01, "HSE06": 2.54}, "methods_on_its_sign": "they agree", "mean_from_12_to_16_in_the_cell": {"r²SCAN+rVV10": 3.18, "RPBE": 3.88, "rev-vdW-DF2": 2.87, "HSE06": 3.61}}, {"reaction": "H(surface) + 1/2 Br₂(g) → Br(surface) + 1/2 H₂(g)", "mean_from_the_starting_surface": {"r²SCAN+rVV10": 1.59, "RPBE": 1.91, "rev-vdW-DF2": 1.57, "HSE06": 2.0}, "methods_on_its_sign": "they agree"}], "taking_off_an_atom": {"about": "The energy to take one atom of the surface into the gas, alone or with ligands from within 5 Å. PET-MAD-S ranked up to 12 unlike atoms that have enough within that reach, mostly with only their own and the nearest others, and DFT relaxed what the easiest of those left behind. That had no further search, so each value is an upper bound on its reaction's energy in this cell. A lone atom was taken from a modified site. Bonds and moves are net changes, since a like atom can drop into the hole. Only these products were tried.", "from_this_surface": [{"leaves_as": "CBr₂(g)", "its_unpaired_electrons_in_r²SCAN+rVV10": 0, "energy_eV": {"r²SCAN+rVV10": 5.33, "RPBE": 2.6, "rev-vdW-DF2": 5.34, "HSE06": 4.96}, "methods_on_the_sign": "they agree", "bonds_cut": {"C–C": 2}, "its_ligands": "It had 2 of its 2 ligands already.", "atoms_tried": 4, "largest_move_of_the_rest_Å": 1.17, "doubts": ["Some of these results are doubtful; see the notes after them."], "notes_on_the_results": {"doubts": ["In r²SCAN+rVV10 the program warned of: unconfirmed state.", "In RPBE the program warned of: unconfirmed state.", "In rev-vdW-DF2 the program warned of: unconfirmed state."]}}, {"leaves_as": "CBr₄(g)", "its_unpaired_electrons_in_r²SCAN+rVV10": 0, "energy_eV": {"r²SCAN+rVV10": 2.42, "RPBE": -1.56, "rev-vdW-DF2": 2.63, "HSE06": 1.29}, "methods_on_the_sign": "they disagree, though the two with dispersion agree", "bonds_cut": {"C–Br": 3, "C–C": 2}, "its_ligands": "It had 1 of its 4 ligands, and took 3 from other atoms.", "atoms_tried": 3, "largest_move_of_the_rest_Å": 1.7}], "from_the_starting_surface": [{"leaves_as": "CH(g)", "its_unpaired_electrons_in_r²SCAN+rVV10": 1, "energy_eV": {"r²SCAN+rVV10": 10.74, "RPBE": 10.02, "rev-vdW-DF2": 10.79, "HSE06": 11.13}, "methods_on_the_sign": "they agree", "bonds_cut": {"C–C": 3}, "its_ligands": "It had 1 of its 1 ligand already.", "atoms_tried": 3, "largest_move_of_the_rest_Å": 0.38}]}, "the_modified_layer": {"about": "All in r²SCAN+rVV10, as means over each group. For the surface's own atoms, two numbers are the values before and after the modification. Bonds are judged by distance. A back bond joins two of the starting surface's atoms, other than H and terminal groups, and counts as broken once it's 25% longer or another atom has gone into it. ICOHP (more negative for a stronger covalent bond, and not a bond energy) and the bond order ICOBI come from our DFT code's own, still provisional projection, and compare only between bonds of the same elements. Bader's charges are left out where their basins are in doubt. Löwdin's depend on the projection, and show only trends.", "added_atoms": [{"atoms": "16 Br, bonded to 1 C", "height_over_those_Å": 1.33, "Bader_charge_e": -0.04, "Löwdin_charge_e": 0.07, "Br–C": {"length_Å": 1.946, "range_Å": [1.89, 1.99], "ICOHP_eV": -6.67, "ICOBI": 0.93}}], "lowest_and_highest_added_atom_over_the_starting_top_Å": [-1.19, 3.18], "mean_distance_to_the_nearest_like_added_atom_Å": {"Br": 3.31}, "the_surface's_atoms": [{"atoms": "4 C, bonded to 1 Br of the added atoms", "rise_Å": -0.24, "Bader_charge_e": [0.01, -0.03], "change_of_Löwdin_charge_e": -0.02, "back_bonds_an_atom": {"before": 4.0, "kept": 2.0, "broken": 2.0, "new": {"C": 1.0}}, "kept_back_bonds": {"to": "C", "length_Å": [1.561, 1.503], "ICOHP_eV": [-10.3, -11.54], "ICOBI": [0.949, 0.979]}}, {"atoms": "4 lifted C, bonded to 1 Br of the added atoms", "rise_Å": 3.24, "Bader_charge_e": [0.01, -0.05], "change_of_Löwdin_charge_e": -0.05, "back_bonds_an_atom": {"before": 4.0, "kept": 2.0, "broken": 2.0}, "kept_back_bonds": {"to": "C", "length_Å": [1.538, 1.404], "ICOHP_eV": [-10.65, -15.61], "ICOBI": [0.973, 1.348]}}, {"atoms": "4 lifted C, bonded to 2 Br of the added atoms", "rise_Å": 3.28, "Bader_charge_e": [0.01, -0.01], "change_of_Löwdin_charge_e": -0.03, "back_bonds_an_atom": {"before": 4.0, "kept": 2.0, "broken": 2.0}, "kept_back_bonds": {"to": "C", "length_Å": [1.538, 1.489], "ICOHP_eV": [-10.65, -12.56], "ICOBI": [0.973, 1.034]}}], "broken_back_bonds_in_the_cell": 20}, "levels_eV": {"about": "The edges are the highest filled and lowest empty levels on the mesh, from the vacuum over the top face. The whole slab's are often states of its untreated back, so the upper half's take only levels with a third or more of their weight above about the starting slab's middle, and can jump by 1 eV or more as a level crosses that share. They are a thin slab's, which may be surface states, and aren't the bulk's ionisation energy or electron affinity.", "edges": {"r²SCAN+rVV10": {"before": {"whole_slab": [-4.39, -0.44], "upper_half": [-4.39, -0.44]}, "after": {"whole_slab": [-5.46, -4.04], "upper_half": [-5.46, -4.04]}}, "HSE06": {"before": {"whole_slab": [-4.87, -0.55], "upper_half": [-4.87, -0.55]}, "after": {"whole_slab": [-5.9, -3.69], "upper_half": [-5.9, -3.69]}}}, "rise_of_the_vacuum_level_over_the_held_atoms'_potential": {"r²SCAN+rVV10": 2.16, "RPBE": 2.02, "rev-vdW-DF2": 1.96, "HSE06": 2.21}}, "other_structures": {"others_that_r²SCAN+rVV10_relaxed_to_within_0.01_to_0.2_eV_a_cell": 0}, "structure": {"about": "Relaxed in r²SCAN+rVV10, in Cartesian Å, and without its 80 deepest atoms.", "cell": [[10.062, 0.0, 0.0], [0.0, 10.062, 0.0], [0.0, 0.0, 28.0]], "added": ["Br 1.26 3.52 13.32", "Br 6.29 3.52 13.32", "Br 8.80 8.55 13.32", "Br 3.77 8.55 13.32", "Br 8.80 5.28 13.14", "Br 3.77 5.28 13.14", "Br 6.29 0.25 13.14", "Br 1.26 0.25 13.14", "Br 8.80 2.10 11.85", "Br 3.77 2.10 11.85", "Br 1.26 7.13 11.85", "Br 6.29 7.13 11.85", "Br 6.29 2.01 8.95", "Br 1.26 2.01 8.95", "Br 3.77 7.04 8.95", "Br 8.80 7.04 8.95"], "others": ["C 8.80 4.06 11.57", "C 3.77 4.06 11.57", "C 1.26 9.09 11.57", "C 6.29 9.09 11.57", "C 1.26 4.15 11.53", "C 6.29 4.15 11.53", "C 8.80 9.18 11.53", "C 3.77 9.18 11.53", "C 7.52 4.29 10.86", "C 0.03 4.29 10.86", "C 2.49 4.29 10.86", "C 5.06 4.29 10.86", "C 7.58 9.32 10.86", "C 10.03 9.32 10.86", "C 2.55 9.32 10.86", "C 5.00 9.32 10.86", "C 7.52 4.52 9.48", "C 0.03 4.52 9.48", "C 2.49 4.52 9.48", "C 5.06 4.52 9.48", "C 7.57 9.55 9.48", "C 10.04 9.55 9.48", "C 2.54 9.55 9.48", "C 5.01 9.55 9.48", "C 6.29 4.75 8.82", "C 1.26 4.75 8.82", "C 8.80 9.78 8.82", "C 3.77 9.78 8.82", "C 8.80 4.36 8.73", "C 3.77 4.36 8.73", "C 6.29 9.39 8.73", "C 1.26 9.39 8.73", "C 6.29 4.57 7.36", "C 1.26 4.57 7.36", "C 3.77 9.60 7.36", "C 8.80 9.60 7.36", "C 6.29 8.07 7.29", "C 3.77 3.04 7.29", "C 8.80 3.04 7.29", "C 1.26 8.07 7.29", "C 3.77 4.56 7.28", "C 8.80 4.56 7.28", "C 6.29 9.59 7.28", "C 1.26 9.59 7.28", "C 6.29 2.92 7.26", "C 1.26 2.92 7.26", "C 3.77 7.95 7.26", "C 8.80 7.95 7.26", "C 5.04 4.95 6.53", "C 7.54 4.95 6.53", "C 2.51 4.95 6.53", "C 0.01 4.95 6.53", "C 5.02 9.99 6.53", "C 7.56 9.99 6.53", "C 10.05 9.99 6.53", "C 2.53 9.99 6.53", "C 5.04 7.65 6.51", "C 5.02 2.62 6.51", "C 7.55 2.62 6.51", "C 7.54 7.65 6.51", "C 0.01 7.65 6.51", "C 2.52 2.62 6.51", "C 2.51 7.65 6.51", "C 10.06 2.62 6.51"]}, "run_times": ["r²SCAN+rVV10 relaxation of the starting surface in our DFT code, with other functionals' single points (160 atoms): 915 s on 16 vCPUs (Intel Xeon).", "r²SCAN+rVV10 relaxations of a gas in our DFT code, with other functionals' single points, 6 runs (2 to 5 atoms): 29 to 1,543 s each on 8 vCPUs (AMD EPYC, AMD EPYC 9755).", "relaxations with the treatment undone, on the learned potential PET-MAD-S (1.6): 187 s on 16 vCPUs (Intel Xeon 6975P-C).", "r²SCAN+rVV10 relaxations of the surfaces that products leave behind, in our DFT code, with other functionals' single points, 2 runs (157 to 158 atoms): 6,052 to 6,675 s each on 16 vCPUs (AMD EPYC, Intel Xeon).", "HSE06 single points in our DFT code, from r²SCAN+rVV10's states, 2 runs (158 to 160 atoms): 101 to 111 s each on one H100.", "a look for atoms to remove, on the learned potential PET-MAD-S (1.6): 74 s on 16 vCPUs (Intel Xeon).", "basin hopping on the learned potentials PET-MAD-XS and PET-MAD-S (1.6), 3 runs (160 atoms): 8,119 to 10,916 s each on 16 vCPUs (AMD EPYC, Intel Xeon).", "random changes to structures, with no calculation: 15 s on 4 vCPUs (Intel Xeon).", "relaxations with a learned potential, and not DFT, 3 runs (160 atoms): 1 to 31 s each on one shared H100.", "r²SCAN+rVV10 relaxations of a coverage's candidates in our DFT code, with other functionals' single points (160 atoms): 5,784 s on 16 vCPUs (Intel Xeon)."]}